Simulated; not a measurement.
{"formula": "NH4NaPO3F·H2O", "space_group": "Pc", "property": "phonon spectrum", "method": {"name": "harmonic phonons by finite displacements in r²SCAN+rVV10", "program": "The DFT code for the forces and phonopy 4.13 for the dynamical matrices, with our own scripts for the force constants, their interpolation and the sums", "known_error": "In our tests of r²SCAN on insulators without moments, the highest optical frequency at Γ, without any longitudinal shift, was typically 1.3% from the measured one (91 crystals) and the entropy at 298 K 1.2% (62), with nine in ten within about 6 and 4%, but one soft polar mode was 30% too low. Those tests had phonopy's usual interpolation, and not this one, which hasn't been tested against measurement. It's least sure for the softest sound waves, which it can make too stiff or too soft, and so for the displacements, above all in layers, chains or molecules."}, "notes": ["The force constants are from frozen waves at 8 distinct wavevectors, on a superlattice that is at least 9 Å across.", "The LO–TO splitting is from Born charges and ε∞ found by perturbation theory with r²SCAN.", "The optical frequencies at Γ are without the shift of the longitudinal modes.", "The sums over the modes are given whether or not the crystal survives to each temperature, and leave out anharmonicity and thermal expansion.", "An instability between the calculated wavevectors could be missed, as could a weak one to a uniform strain.", "The Debye temperature is that of a Debye spectrum with the same mean frequency, and can lie far from the usual one, which rests on the sound waves.", "Wavevectors q are in the reciprocal axes of the conventional cell.", "The remaining notes are on the crystal's structure and ground state.", "The gap in r²SCAN+rVV10 is typically 20 to 30% too narrow, by our tests."], "caution": "Some of these results are doubtful; see the notes after them.", "values": {"has_imaginary_modes": false, "highest_frequency_cm-1": 3614, "optical_frequencies_at_gamma_cm-1": [59, 76, 86, 90, 98, 104, 120, 127, 135, 148, 152, 168, 175, 180, 188, 193, 199, 199, 216, 221, 230, 240, 252, 269, 270, 274, 281, 379, 380, 390, 391, 455, 460, 472, 480, 494, 507, 511, 527, 532, 535, 540, 542, 552, 552, 679, 684, 724, 731, 772, 783, 999, 1000, 1124, 1143, 1163, 1171, 1444, 1473, 1493, 1493, 1517, 1551, 1682, 1683, 1729, 1745, 1752, 1781, 3077, 3098, 3133, 3140, 3177, 3203, 3282, 3286, 3475, 3480, 3594, 3596], "highest_longitudinal_frequency_at_gamma_cm-1": 3614, "frequencies_at_zone_boundary_cm-1": {"q = (0, 1/2, 0)": [31, 46, 46, 64, 83, 86, 90, 102, 110, 115, 121, 126, 132, 146, 174, 175, 176, 192, 196, 196, 212, 214, 221, 235, 246, 266, 270, 272, 284, 300, 379, 381, 390, 390, 455, 460, 472, 480, 498, 507, 513, 525, 534, 534, 539, 541, 553, 561, 681, 687, 725, 731, 786, 797, 1000, 1002, 1146, 1151, 1176, 1178, 1444, 1476, 1493, 1494, 1517, 1557, 1680, 1686, 1729, 1745, 1753, 1781, 3077, 3098, 3133, 3143, 3177, 3211, 3282, 3312, 3476, 3479, 3594, 3596], "q = (0, 0, 1/2)": [62, 62, 69, 69, 94, 94, 104, 104, 115, 115, 130, 130, 161, 161, 171, 171, 182, 182, 191, 191, 206, 206, 218, 218, 242, 242, 271, 271, 282, 282, 387, 387, 391, 391, 462, 462, 477, 477, 496, 496, 522, 522, 537, 537, 550, 550, 554, 554, 678, 678, 739, 739, 775, 775, 1000, 1000, 1139, 1139, 1196, 1196, 1459, 1459, 1494, 1494, 1533, 1533, 1679, 1679, 1748, 1748, 1755, 1755, 3104, 3104, 3140, 3140, 3187, 3187, 3288, 3288, 3486, 3486, 3606, 3606], "q = (1/2, 1/2, 1/2)": [69, 69, 75, 75, 96, 96, 107, 107, 126, 126, 128, 128, 151, 151, 165, 165, 188, 188, 196, 196, 210, 210, 226, 226, 241, 241, 268, 268, 276, 276, 384, 384, 400, 400, 474, 474, 475, 475, 503, 503, 516, 516, 534, 534, 541, 541, 555, 555, 684, 684, 770, 770, 776, 776, 1002, 1002, 1133, 1133, 1159, 1159, 1452, 1452, 1506, 1506, 1529, 1529, 1691, 1691, 1737, 1737, 1765, 1765, 3086, 3086, 3134, 3134, 3224, 3224, 3278, 3278, 3484, 3484, 3597, 3597], "q = (1/2, 1/2, 0)": [69, 82, 90, 93, 95, 97, 105, 109, 110, 112, 140, 149, 151, 170, 171, 176, 181, 183, 196, 197, 201, 203, 211, 214, 244, 248, 263, 266, 273, 283, 394, 396, 397, 402, 465, 468, 479, 490, 491, 496, 506, 516, 543, 545, 546, 552, 564, 566, 681, 688, 767, 770, 774, 775, 1000, 1000, 1129, 1131, 1170, 1171, 1446, 1450, 1492, 1515, 1522, 1542, 1680, 1682, 1738, 1738, 1763, 1764, 3083, 3096, 3131, 3139, 3216, 3224, 3280, 3283, 3479, 3486, 3598, 3601], "q = (1/2, 0, 1/2)": [72, 72, 80, 80, 98, 98, 108, 108, 117, 117, 133, 133, 150, 150, 163, 163, 179, 179, 193, 193, 214, 214, 231, 231, 239, 239, 272, 272, 282, 282, 384, 384, 398, 398, 473, 473, 475, 475, 505, 505, 517, 517, 536, 536, 541, 541, 551, 551, 683, 683, 770, 770, 776, 776, 1002, 1002, 1133, 1133, 1159, 1159, 1452, 1452, 1506, 1506, 1529, 1529, 1691, 1691, 1738, 1738, 1765, 1765, 3086, 3086, 3134, 3134, 3224, 3224, 3278, 3278, 3484, 3484, 3598, 3598], "q = (0, 1/2, 1/2)": [73, 73, 80, 80, 87, 87, 102, 102, 113, 113, 125, 125, 160, 160, 168, 168, 183, 183, 195, 195, 207, 207, 221, 221, 244, 244, 271, 271, 276, 276, 388, 388, 390, 390, 463, 463, 478, 478, 496, 496, 520, 520, 534, 534, 549, 549, 556, 556, 679, 679, 740, 740, 778, 778, 1000, 1000, 1135, 1135, 1198, 1198, 1459, 1459, 1494, 1494, 1534, 1534, 1679, 1679, 1747, 1747, 1755, 1755, 3102, 3102, 3140, 3140, 3188, 3188, 3289, 3289, 3485, 3485, 3605, 3605], "q = (1/2, 0, 0)": [75, 77, 87, 90, 92, 97, 102, 105, 111, 119, 127, 134, 159, 164, 177, 179, 182, 190, 193, 201, 202, 203, 210, 215, 247, 248, 264, 266, 277, 285, 391, 394, 401, 402, 466, 469, 479, 491, 491, 497, 506, 516, 541, 543, 544, 552, 565, 567, 681, 687, 766, 770, 773, 773, 999, 1000, 1127, 1132, 1170, 1172, 1446, 1450, 1493, 1515, 1522, 1541, 1680, 1682, 1738, 1738, 1763, 1764, 3083, 3096, 3131, 3140, 3215, 3224, 3280, 3284, 3478, 3488, 3597, 3602]}, "dispersion_cm-1": {"(ζ, 0, 0)": {"ζ = 0": [0, 0, 0, 59, 78, 85, 90, 98, 104, 120, 128, 135, 150, 152, 168, 175, 183, 188, 193, 199, 202, 221, 223, 239, 240, 252, 270, 270, 281, 302, 379, 380, 390, 392, 455, 460, 472, 480, 495, 507, 515, 527, 533, 535, 542, 548, 552, 557, 680, 684, 731, 750, 772, 783, 1000, 1003, 1124, 1163, 1171, 1175, 1446, 1473, 1493, 1499, 1517, 1551, 1682, 1690, 1729, 1745, 1753, 1782, 3081, 3098, 3141, 3154, 3192, 3203, 3284, 3286, 3475, 3480, 3596, 3611], "ζ = 1/4*": [59, 61, 80, 87, 92, 101, 106, 115, 117, 118, 119, 137, 146, 148, 167, 167, 175, 183, 195, 200, 201, 212, 217, 222, 244, 245, 267, 269, 283, 293, 385, 387, 394, 397, 464, 464, 473, 482, 491, 510, 513, 519, 531, 542, 545, 547, 555, 560, 682, 683, 753, 758, 772, 778, 1000, 1001, 1126, 1149, 1170, 1174, 1446, 1463, 1494, 1508, 1518, 1543, 1683, 1686, 1740, 1745, 1748, 1773, 3081, 3098, 3136, 3146, 3207, 3210, 3282, 3284, 3476, 3484, 3598, 3607], "ζ = 1/2": [75, 77, 87, 90, 92, 97, 102, 105, 111, 119, 127, 134, 159, 164, 177, 179, 182, 190, 193, 201, 202, 203, 210, 215, 247, 248, 264, 266, 277, 285, 391, 394, 401, 402, 466, 469, 479, 491, 491, 497, 506, 516, 541, 543, 544, 552, 565, 567, 681, 687, 766, 770, 773, 773, 999, 1000, 1127, 1132, 1170, 1172, 1446, 1450, 1493, 1515, 1522, 1541, 1680, 1682, 1738, 1738, 1763, 1764, 3083, 3096, 3131, 3140, 3215, 3224, 3280, 3284, 3478, 3488, 3597, 3602]}, "(0, ζ, 0)": {"ζ = 0": [0, 0, 0, 60, 76, 86, 90, 98, 104, 121, 127, 137, 148, 153, 168, 176, 180, 193, 199, 199, 204, 216, 221, 230, 246, 269, 269, 272, 274, 305, 379, 380, 390, 391, 455, 461, 472, 480, 494, 507, 511, 527, 532, 538, 540, 544, 552, 559, 679, 688, 724, 732, 783, 799, 999, 1003, 1143, 1157, 1171, 1181, 1444, 1476, 1493, 1493, 1517, 1557, 1682, 1683, 1729, 1746, 1752, 1781, 3077, 3098, 3133, 3143, 3177, 3212, 3282, 3313, 3475, 3481, 3594, 3596], "ζ = 1/4*": [20, 28, 48, 55, 73, 86, 91, 101, 107, 120, 128, 133, 136, 150, 171, 175, 178, 192, 197, 199, 206, 217, 220, 233, 246, 267, 270, 272, 279, 303, 379, 380, 390, 391, 455, 461, 472, 480, 496, 507, 512, 527, 533, 537, 540, 542, 553, 560, 680, 687, 725, 731, 784, 798, 999, 1003, 1144, 1154, 1173, 1180, 1444, 1476, 1493, 1494, 1517, 1557, 1681, 1685, 1729, 1745, 1753, 1781, 3077, 3098, 3133, 3143, 3177, 3211, 3282, 3312, 3475, 3480, 3594, 3596], "ζ = 1/2": [31, 46, 46, 64, 83, 86, 90, 102, 110, 115, 121, 126, 132, 146, 174, 175, 176, 192, 196, 196, 212, 214, 221, 235, 246, 266, 270, 272, 284, 300, 379, 381, 390, 390, 455, 460, 472, 480, 498, 507, 513, 525, 534, 534, 539, 541, 553, 561, 681, 687, 725, 731, 786, 797, 1000, 1002, 1146, 1151, 1176, 1178, 1444, 1476, 1493, 1494, 1517, 1557, 1680, 1686, 1729, 1745, 1753, 1781, 3077, 3098, 3133, 3143, 3177, 3211, 3282, 3312, 3476, 3479, 3594, 3596]}, "(0, 0, ζ)": {"ζ = 0": [0, 0, 0, 59, 77, 85, 93, 98, 107, 120, 130, 135, 149, 152, 169, 175, 180, 188, 193, 199, 202, 216, 221, 240, 248, 252, 270, 271, 281, 300, 379, 382, 390, 391, 455, 460, 472, 481, 494, 507, 527, 529, 535, 535, 542, 543, 552, 553, 679, 684, 724, 731, 772, 783, 999, 1000, 1124, 1163, 1167, 1209, 1450, 1473, 1493, 1495, 1518, 1551, 1682, 1683, 1729, 1745, 1752, 1781, 3098, 3104, 3138, 3141, 3177, 3203, 3286, 3292, 3480, 3488, 3596, 3611], "ζ = 1/4*": [31, 38, 73, 78, 80, 88, 98, 103, 103, 124, 129, 130, 148, 153, 172, 173, 180, 186, 194, 195, 200, 216, 218, 231, 243, 249, 271, 271, 278, 293, 383, 385, 390, 391, 459, 461, 472, 482, 490, 507, 522, 527, 534, 539, 542, 548, 553, 554, 678, 681, 731, 737, 772, 781, 1000, 1000, 1127, 1157, 1176, 1207, 1452, 1469, 1493, 1495, 1522, 1545, 1680, 1681, 1736, 1746, 1751, 1773, 3100, 3105, 3139, 3140, 3180, 3198, 3287, 3291, 3482, 3488, 3599, 3610], "ζ = 1/2": [62, 62, 69, 69, 94, 94, 104, 104, 115, 115, 130, 130, 161, 161, 171, 171, 182, 182, 191, 191, 206, 206, 218, 218, 242, 242, 271, 271, 282, 282, 387, 387, 391, 391, 462, 462, 477, 477, 496, 496, 522, 522, 537, 537, 550, 550, 554, 554, 678, 678, 739, 739, 775, 775, 1000, 1000, 1139, 1139, 1196, 1196, 1459, 1459, 1494, 1494, 1533, 1533, 1679, 1679, 1748, 1748, 1755, 1755, 3104, 3104, 3140, 3140, 3187, 3187, 3288, 3288, 3486, 3486, 3606, 3606]}}, "density_of_states": {"bin_width_cm-1": 200, "percent_of_modes": [24, 16, 17, 7, 1, 6, 0, 7, 7, 0, 0, 0, 0, 0, 0, 5, 4, 4, 1]}, "mean_frequency_cm-1": 998, "mean_frequency_by_element_cm-1": {"Na": 199, "P": 633, "O": 454, "N": 620, "H": 1728, "F": 330}, "debye_temperature_of_the_mean_frequency_K": 1914, "widest_gap_cm-1": 1295, "branch_groups": [{"branches": 30, "range_cm-1": [0, 305], "kinetic_energy_percent": {"O": 41, "Na": 20, "N": 16, "F": 11}}, {"branches": 4, "range_cm-1": [379, 402], "kinetic_energy_percent": {"O": 71, "F": 21}}, {"branches": 14, "range_cm-1": [455, 567], "kinetic_energy_percent": {"H": 55, "O": 29}}, {"branches": 2, "range_cm-1": [677, 688], "kinetic_energy_percent": {"H": 94}}, {"branches": 4, "range_cm-1": [724, 799], "kinetic_energy_percent": {"H": 49, "F": 24, "P": 20}}, {"branches": 2, "range_cm-1": [999, 1009], "kinetic_energy_percent": {"O": 89, "P": 10}}, {"branches": 4, "range_cm-1": [1124, 1209], "kinetic_energy_percent": {"O": 55, "P": 44}}, {"branches": 2, "range_cm-1": [1444, 1476], "kinetic_energy_percent": {"H": 88, "N": 12}}, {"branches": 4, "range_cm-1": [1491, 1557], "kinetic_energy_percent": {"H": 88, "N": 12}}, {"branches": 2, "range_cm-1": [1678, 1693], "kinetic_energy_percent": {"H": 93}}, {"branches": 4, "range_cm-1": [1729, 1782], "kinetic_energy_percent": {"H": 100}}, {"branches": 2, "range_cm-1": [3077, 3106], "kinetic_energy_percent": {"H": 93}}, {"branches": 2, "range_cm-1": [3131, 3154], "kinetic_energy_percent": {"H": 95}}, {"branches": 2, "range_cm-1": [3177, 3226], "kinetic_energy_percent": {"H": 93}}, {"branches": 2, "range_cm-1": [3277, 3313], "kinetic_energy_percent": {"H": 92}}, {"branches": 2, "range_cm-1": [3475, 3502], "kinetic_energy_percent": {"H": 95}}, {"branches": 2, "range_cm-1": [3594, 3614], "kinetic_energy_percent": {"H": 94}}], "zero_point_energy_meV_per_atom": 185.5, "vibrational_free_energy_meV_per_atom": {"50 K": 185, "100 K": 184, "200 K": 177, "298 K": 165, "600 K": 103, "1000 K": -20}, "vibrational_entropy_J_per_K_mol_atoms": {"50 K": 1.2, "100 K": 4.0, "200 K": 9.6, "298 K": 14.2, "600 K": 24.7, "1000 K": 34.2}, "isochoric_heat_capacity_J_per_K_mol_atoms": {"50 K": 2.5, "100 K": 5.9, "200 K": 10.2, "298 K": 12.9, "600 K": 17.2, "1000 K": 20.1}, "isochoric_specific_heat_at_298_K_J_per_g_K": 1.15, "mean_on_site_force_constant_N_per_m": {"Na": 63, "P": 1058, "O": 399, "N": 999, "H": 258, "F": 190}, "rms_displacement_along_one_axis_at_298_K_Å": {"Na": 0.132, "P": 0.106, "O": 0.139, "N": 0.138, "H": 0.188, "F": 0.153}, "rms_displacement_along_one_axis_at_0_K_Å": {"Na": 0.068, "P": 0.048, "O": 0.071, "N": 0.075, "H": 0.141, "F": 0.073}, "rms_displacement_by_axis_at_298_K_Å": {"Na": {"a": 0.135, "b": 0.131, "c": 0.139}, "P": {"a": 0.102, "b": 0.11, "c": 0.106}, "O": {"a": 0.137, "b": 0.146, "c": 0.138}, "N": {"a": 0.139, "b": 0.137, "c": 0.141}, "H": {"a": 0.189, "b": 0.194, "c": 0.186}, "F": {"a": 0.11, "b": 0.172, "c": 0.151}}}, "structure": {"cell": {"a": 4.842, "b": 8.878, "c": 7.623, "beta": 128.04}, "sites": [["Na", "2a", 0, 0.0394, 0], ["P", "2a", 0.3959, 0.2195, 0.5108], ["O", "2a", 0.067, 0.1735, 0.2853], ["O", "2a", 0.3378, 0.2222, 0.9889], ["O", "2a", 0.4387, 0.3883, 0.5517], ["O", "2a", 0.471, 0.128, 0.7024], ["N", "2a", 0.8935, 0.4476, 0.0109], ["H", "2a", -0.0213, 0.3527, 0.1092], ["H", "2a", 0.1039, 0.494, 0.5415], ["H", "2a", 0.3513, 0.1976, 0.8692], ["H", "2a", 0.5797, 0.2092, 0.1217], ["H", "2a", 0.7329, 0.4155, 0.8447], ["H", "2a", 0.7461, 0.4863, 0.5376], ["F", "2a", 0.7088, 0.1771, 0.5]], "relaxed_in": "r²SCAN+rVV10", "starting_structure": "a measured one from the Crystallography Open Database"}, "ground_state": {"method": "r²SCAN+rVV10", "program": "dft", "energy_above_hull_meV_per_atom": 18, "magnetic_order": "none"}, "notes_on_the_results": {"notes": ["For the interpolation, each force constant, apart from the dipoles' part, which is summed by Ewald's method, is shared among its pair's periodic images, with weights that fall as the seventh power of their distance, and the shares are then adjusted to meet Born and Huang's conditions of rotational invariance and zero stress. That leaves the modes at the superlattice's own wavevectors as they were calculated.", "The zone's boundary is listed only where a wave doubles the cell. The softest mode there has 47% of its kinetic energy on O, 18% on P, 16% on Na and 13% on F.", "The displacements are rough, since they rest on long waves that slide layers, chains or molecules past one another.", "The dispersion's lines are in the reciprocal axes of the conventional cell, and run from Γ up to the wave that doubles the primitive cell. A point with * is interpolated, which is least sure for the lowest branches, and can make a real mode imaginary, or an imaginary one real. At ζ = 0 the longitudinal modes have their shift for that direction. On a superlattice under 10 Å across, a low mode with * can be off by half or more, as one was in our test of HfVGe."]}, "run_times": {"this_property": ["r²SCAN+rVV10 single point (28 atoms, 48 k-points): 24 s on 4 vCPUs (AMD EPYC).", "r²SCAN+rVV10 single point, 378 runs: from 6 s (28 atoms, 48 k-points) to 19 s (56 atoms, 24 k-points) on 16 vCPUs, summing to 79 min.", "r²SCAN DFPT permittivity and Born charges with their ground state (28 atoms, 36 k-points, further k-points of its own for the field's response): 19 s on 16 vCPUs (AMD EPYC).", "phonopy, phonon spectrum and thermal properties from given force constants (28 atoms): 12 s on 4 vCPUs (AMD EPYC).", "phonopy, phonon spectrum and thermal properties from given force constants (28 atoms): 95 s on 1 vCPU (Intel Xeon).", "phonopy, phonon density of states from given force constants (28 atoms): 29 s on 1 vCPU (Intel Xeon).", "phonopy, phonon dispersion from given force constants (28 atoms): 1 s on 1 vCPU (Intel Xeon).", "Together these used 21 vCPU-hours."]}}